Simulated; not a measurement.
{"formula": "K5MnH8", "space_group": "Cmmm", "property": "band gap", "method": {"name": "HSE06, without phonons or spin–orbit coupling", "program": "dft", "known_error": "In our tests on 44 magnetic insulators of 3d metals, HSE06 missed the measured gap, mostly an edge of absorption, by 0.7 eV on average, and was usually too wide."}, "notes": ["Whether the gap is direct is judged in the zone of the magnetic cell, which is twice as large as the crystal's primitive cell and folds its bands.", "Excitations within a partly filled d shell can absorb light far below this gap.", "The remaining notes are on the crystal's structure and ground state.", "r²SCAN can choose the wrong magnetic order, or give one to a crystal that really has none."], "caution": "The crystal's structure or ground state is in some doubt; see the notes after the results.", "structure": {"cell": {"a": 7.661, "b": 10.056, "c": 7.449}, "sites": [["K", "2a", 0, 0, 0], ["K", "8m", 0.25, 0.25, 0.2648], ["Mn", "2d", 0, 0, 0.5], ["H", "4i", 0, 0.2635, 0], ["H", "4j", 0, 0.1671, 0.5], ["H", "8o", 0.1523, 0, 0.3387]], "relaxed_in": "r²SCAN", "starting_structure": "a calculated one, made by putting other elements into a structure from the Materials Project or the Crystallography Open Database and relaxing it with the learned potential PET-OMat"}, "values": {"band_gap_eV": 2.54, "gap_type": "indirect, but nearly direct", "least_direct_gap_eV": 2.56}, "ground_state": {"method": "r²SCAN", "program": "dft", "energy_above_hull_meV_per_atom": 57, "band_gap_eV": 0.9, "magnetic_order": "antiferromagnetic", "kind_of_order_is_decided_in_this_method": false}, "notes_on_the_results": {"notes": ["The remaining notes are on the crystal's structure and ground state.", "The magnetic order is undecided, since the lowest states are too close to rank with confidence.", "The gap depends on the order: in r²SCAN and on the same k-points, another state, with a net moment of 2.0 μB per formula unit, has a gap that is 0.20 eV narrower."]}, "run_times": {"this_property": ["HSE06 single point with band energies (28 atoms, 16 k-points, bands at 4 k-points, spin-polarised): 39 s on 16 vCPUs (Intel Xeon)."]}}